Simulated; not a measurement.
{"formula": "Cs2PaO4", "space_group": "I4/mmm", "property": "Bader charges", "method": {"name": "r²SCAN, with Bader's analysis of the density", "program": "our DFT code", "known_error": "In our tests on over 100 crystals, our DFT code's and VASP's mean charges of an element differed by 0.01 e in the median, and by about 0.3 e at most, in perchlorates, where our DFT code's match a calculation with all the electrons."}, "notes": ["Sites are numbered by element in the order of the structure's list, and are given only where an element's atoms differ by 0.05 e or more.", "A Bader charge is not an oxidation state: in a salt it's usually smaller, and in an alloy it also counts how the atoms share the space.", "Our own script averages the atoms' charges, and gives any maximum of the density on a bond between two like atoms of a non-metal or metalloid to those atoms.", "Electrons between the atoms, as in an electride, count as an atom's unless the density has a maximum there.", "The values leave out spin–orbit coupling.", "The remaining notes are on the crystal's structure and ground state.", "Few compounds of Pa have been made, so a missing competing phase is likelier than usual.", "Without a U, r²SCAN can turn an insulating oxide or halide with moments into a metal.", "r²SCAN can give a metal moments that are too large, or that the real one lacks, and can choose the wrong order."], "caution": "The crystal's structure or ground state is in some doubt; see the notes after the results.", "structure": {"cell": {"a": 4.481, "c": 14.897}, "sites": [["Cs", "4e", 0, 0, 0.3446], ["Pa", "2a", 0, 0, 0], ["O", "4c", 0, 0.5, 0], ["O", "4e", 0, 0, 0.1345]], "relaxed_in": "r²SCAN", "starting_structure": "a calculated one from the Alexandria database"}, "values": {"mean_charges_e": {"Cs": 0.85, "Pa": 2.94, "O": -1.16}, "charges_of_unlike_sites_e": {"O1": -1.22, "O2": -1.1}, "mean_basin_volumes_Å3": {"Cs": 34.7, "Pa": 15.3, "O": 16.2}}, "ground_state": {"method": "r²SCAN", "program": "our DFT code", "energy_above_hull_meV_per_atom": 24, "magnetic_order": "antiferromagnetic", "kind_of_order_is_decided_in_this_method": false}, "notes_on_the_results": {"notes": ["The remaining notes are on the crystal's structure and ground state.", "The magnetic order is undecided, since the lowest states are too close to rank with confidence.", "Spin–orbit coupling takes the ground state's density of states at the Fermi level from 0.24 to 0.51 per eV per atom. So large a change may come from a sharp peak, and is then unreliable.", "The moments vanish in a run with spin–orbit coupling, so the magnetic order that is given may exist only without it."]}, "run_times": {"this_property": ["Our DFT code, r²SCAN single point with Bader charges (14 atoms, 288 k-points, spin-polarised): 33 s on 16 vCPUs (AMD EPYC)."]}}